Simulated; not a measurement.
{"formula": "FeGeF6", "space_group": "P-1", "property": "band gap and magnetic moments under pressure", "method": {"name": "r²SCAN+U (U = 2.5 eV on Fe), from cells of slightly less and more volume with the shape and atoms relaxed, at 0 K", "program": "dft", "known_error": "In our tests of r²SCAN on nine mostly stiff crystals without moments, the gap's dE/d ln V was on average 1.0 eV from the measured one and its dE/dP 7 meV per GPa, though a soft crystal's error per GPa can be many times that, and those tests say nothing of a magnet's slopes."}, "notes": ["The remaining notes are on the crystal's structure and ground state.", "In our tests on five chlorides and bromides, the gap in r²SCAN with a U was up to 1.5 eV too narrow. We have tested no fluoride, whose gap may be several eV too narrow.", "r²SCAN+U can choose the wrong magnetic order, or give one to a crystal that really has none."], "structure": {"cell": {"a": 4.952, "b": 4.975, "c": 5.347, "alpha": 62.94, "beta": 62.58, "gamma": 61.02}, "sites": [["Fe", "1a", 0, 0, 0], ["Ge", "1h", 0.5, 0.5, 0.5], ["F", "2i", 0.1418, 0.391, 0.7349], ["F", "2i", 0.267, 0.852, 0.276], ["F", "2i", 0.4024, 0.7268, 0.731]], "relaxed_in": "r²SCAN+U (U = 2.5 eV on Fe)", "starting_structure": "a calculated one from the Alexandria database"}, "values": {"gap_slope_with_pressure_meV_per_GPa": null, "gap_slope_with_log_volume_eV": null, "least_direct_gap_slope_with_log_volume_eV": null, "log_moment_slope_with_log_volume": null, "hydrostatic_bulk_modulus_GPa": null}, "ground_state": {"method": "r²SCAN+U", "program": "dft", "energy_above_hull_meV_per_atom": 0, "band_gap_eV": 2.89, "magnetic_order": "antiferromagnetic"}, "notes_on_the_results": {"notes": ["Under pressure the cell has a strain that costs next to nothing, so no slope is given."]}, "run_times": {"this_property": ["r²SCAN+U relaxation in a fixed cell, 7 runs (16 atoms, 200 k-points, spin-polarised): from 42 s (2 steps) to 2.6 min (7 steps) on 16 vCPUs (Intel Xeon), summing to 11 min."]}}